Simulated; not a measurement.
{"formula": "TlMnPaO6", "space_group": "P312", "property": "magnetic ground state among collinear orders", "method": {"name": "r²SCAN", "program": "dft", "known_error": "On insulators without a U in our tests, it told rightly whether a magnet has a net moment or is an antiferromagnet in 124 of 135, missed measured ordered moments by 0.4 μB on average, and gave an order to 9 of 22 that really have none. Its competing phases and elements may have used any of our builds. Put on one zero, their energies agreed within 0.13 meV per atom in nine of ten, but about one magnetic run in fifty ended in another state."}, "notes": ["The moments are spins alone, and a site's is that within a sphere whose radius is about 0.4 of its atom's shortest bond.", "The values with spin–orbit coupling rest on a further run, with no atom moved and the spins started along c. All the others leave it out.", "Few compounds of Pa have been made, so a missing competing phase is likelier than usual.", "With spin–orbit coupling a gap in r²SCAN is usually too narrow, so it needn't be nearer the real one than the gap without."], "caution": "Some of these results are doubtful; see the notes after them.", "structure": {"cell": {"a": 5.275, "c": 4.743}, "sites": [["Tl", "1a", 0, 0, 0], ["Mn", "1c", "1/3", "2/3", 0], ["Pa", "1f", "2/3", "1/3", 0.5], ["O", "6l", 0.0284, 0.3799, 0.2336]], "relaxed_in": "r²SCAN", "starting_structure": "a calculated one from the Alexandria database"}, "values": {"magnetic_order": "antiferromagnetic", "kind_of_order_is_decided_in_this_method": true, "net_moment_μB_per_formula_unit": 0.0, "site_moments_μB": {"Mn": [2.53, -2.53]}, "with_spin_orbit": {"sizes_of_spin_moments_μB": {"Mn": 2.53}}, "without_it_on_the_same_k_points": {"sizes_of_spin_moments_μB": {"Mn": 2.53}}, "list_of_orders": [{"order": "the ground state's order (spins opposed in all of the Mn–Mn pairs at 4.74 Å and 2/3 at 5.27 Å)", "energy_meV_per_magnetic_atom": -8.3}, {"order": "spins opposed in half of the Mn–Mn pairs at 4.74 Å and 2/3 at 5.27 Å", "energy_meV_per_magnetic_atom": -7.1}, {"order": "spins opposed in none of the Mn–Mn pairs at 4.74 Å and 2/3 at 5.27 Å", "energy_meV_per_magnetic_atom": -6.8}, {"order": "spins opposed in all of the Mn–Mn pairs at 4.74 Å and none at 5.27 Å", "energy_meV_per_magnetic_atom": -4.4}, {"order": "parallel spins", "energy_meV_per_magnetic_atom": 0}]}, "ground_state": {"method": "r²SCAN", "program": "dft", "energy_above_hull_meV_per_atom": 116}, "notes_on_the_results": {"notes": ["By their coarse meshes of k-points, the list's energies can be several meV off.", "Spins are opposed in all of the Mn–Mn pairs at 4.74 Å and in 2/3 at 5.27 Å. The spins form alternating (101) layers, 3.3 Å apart.", "This is the lowest state found from six collinear starts. The list's distances and energies, per Mn, are from rougher runs with fewer k-points, on the structure relaxed from parallel spins. With the full k-points, and relaxed only where that promised a gain, this state lies 8.3 meV per Mn below parallel spins. Relaxing this order promised next to no gain, so its structure is the one to which the parallel start relaxed. The list leaves out the state without moments, which lies at +2437.", "Without a U, the gap in r²SCAN of a compound with moments on an open d shell can be several times too narrow."]}}